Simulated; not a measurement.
{"title": "Ga(CH₃)₃(g) → Ga(CH₃)₂* + CH₃*, at two bonded surface atoms (bare Ge and bare Ge) on otherwise H-covered Ge(110)", "sort": "dissociative adsorption", "process": "epitaxy on Ge from the vapour, or its doping, pretreatment or contamination", "equation": "Ga(CH₃)₃(g) → Ga(CH₃)₂* + CH₃*", "surface": "H-covered Ge(110): unreconstructed. Each dangling bond bears H, except at the reacting site. The site is two bonded surface atoms (Ge and Ge), which are bare. What it costs to uncover a site isn't counted. In the equation, * marks a group on the surface.", "molecules": ["trimethylgallium"], "series": [{"series": "dissociative adsorption, as the reaction changes (crystal: Ge; face: (110); cover of the other sites: H; at two bonded surface atoms (bare Ge and bare Ge))", "what_changes": "the reaction", "here": "Ga(CH₃)₃(g) → Ga(CH₃)₂* + CH₃*"}, {"series": "dissociative adsorption, as the crystal changes (reaction: Ga(CH₃)₃(g) → Ga(CH₃)₂* + CH₃*; face: (110); cover of the other sites: H; site: two bonded surface atoms)", "what_changes": "the crystal", "here": "Ge, at two bonded surface atoms (bare Ge and bare Ge)"}, {"series": "dissociative adsorption, as the face changes (reaction: Ga(CH₃)₃(g) → Ga(CH₃)₂* + CH₃*; crystal: Ge; cover of the other sites: H)", "what_changes": "the face", "here": "(110), at two bonded surface atoms (bare Ge and bare Ge)"}], "method": {"slab": "The slab has 5 atomic layers, and was built at the bulk's r²SCAN+rVV10 lattice constants. Its lowest layer is held, as is the underside's ending of H. The top's reconstruction and cover were chosen, and weren't tested against others. For this record DFT relaxed all but the 24 held atoms of the slab's 82 (Ge₆₀H₂₂), in a periodic cell of 12.00 by 11.31 Å at 90° (1.36 nm²) that is 27.5 Å high.", "dft": "Plane-wave PAW DFT in our DFT code, with a cutoff of 510 eV (around which the plane waves fade out), a 2×2 mesh of k-points shifted from Γ by 0.5 and 0.5 of a step, Gaussian smearing of 0.02 eV and a dipole correction. Each gas is one molecule in a box, at the same cutoff. Structures were converged on r²SCAN+rVV10's own forces, to 0.03 eV/Å unless a doubt says otherwise, by our optimiser, in which a learned potential only chooses the next point. Each energy is then a single point with a search for lower electronic states, magnetic ones included. The values in HSE06-D3(BJ), rev-vdW-DF2 and RPBE are such single points on r²SCAN+rVV10's structures, and not those methods' own minima or saddles. RPBE has no dispersion term, so can put a state that dispersion binds, as it does a large adsorbed molecule, far too high.", "search": "Paths were searched with the potential PET-MAD (PET-MAD-S 1.6, learned from r²SCAN without spin), with D3(BJ) added. From 2 choices of reacting atoms it relaxed 112 poses with the bonds half made, tried to climb from 16 of them to saddles, and drove the bonds from 10 other starts, and found 7 paths, repeats included. One of the lowest paths was then tried in DFT. A lower path, or another reaction altogether, may exist. Any barrier between the gas and the path's start wasn't searched for in DFT.", "clusters": "A value “on a cluster” is the slab's in HSE06-D3(BJ), plus the named method's less HSE06-D3(BJ)'s on C3H21GaGe6, which is cut from each structure around the reacting atoms, with H on its 10 cut bonds. A gas is its own cluster. Those runs are our DFT code's, all-electron and scalar-relativistic, with the functionals in x2c-TZVPPall with added diffuse functions, and with no counterpoise correction. Whatever the cluster leaves out, such as most of a molecule's binding by dispersion, stays the hybrid's. As a test of the cut, the change from r²SCAN+rVV10 to HSE06-D3(BJ) in the reaction energy differs by 0.09 eV between cluster and slab, or 5% of that value.", "warnings": "The optimiser's points go through the program's interface for dynamics, which can warn of a trajectory's energy whenever the search jumps to an unrelated structure. A real change of electronic state at a given structure shows against its single point, and is then listed as a doubt."}, "known_errors": ["This sort of step missed our check against measurements. Against 3 measured activation energies of hydrides' and HCl's sticking on Si(001) and Ge(001), with zero-point terms added and the lowest of our mechanisms for each, r²SCAN+rVV10 was off by 0.33 eV on average (98% of their mean size), and too low in each. On the same structures the error was 0.26 eV (77%) in HSE06-D3(BJ), 0.21 eV (62%) in rev-vdW-DF2, 0.19 eV (57%) in RPBE. An apparent activation energy of sticking is only a rough measure of the saddle's energy from the gas.", "In 94 random steps of this kind, a second search with two to four times the tries found a path more than 0.1 eV lower, or one with no barrier, in 6, where barriers averaged 1.0 eV. Six slower ones hadn't ended, and neither search can find a mechanism that wasn't among its routes.", "On our structures, mostly of non-metals, VASP's single points repeated 133 of r²SCAN+rVV10's barriers to 0.008 eV on average (1% of their mean size), and 159 reaction energies to 0.012 eV (1%). A finer k-mesh moved such values by under 0.01 eV on average (under 1%), and by 0.17 eV at most.", "Energies are electronic ones, extrapolated to no smearing, with no zero-point, thermal or entropy terms and no spin–orbit coupling. They hold for this slab and coverage, and the slab's size wasn't varied for this case."], "reacting_bonds": {"site_and_mechanism": "Ga(CH₃)₂ goes to a surface Ge atom and CH₃ to the other", "bonds_to_form": ["Ga83–Ge4", "C84–Ge8"], "bonds_to_break": ["Ga83–C84"]}, "outcome": "No barrier was found along this path. DFT followed it downhill to the reacted state. It starts 0.25 eV below the reactants apart, with the gas's nearest atom 3.1 Å from one of the surface's. The gas can also stay whole, as the adsorbed complex, and the barrier from that is unknown.", "values": [{"quantity": "barrier from the path's start to its end", "definition": "No saddle was found, in r²SCAN+rVV10. The other methods didn't test that.", "eV": {"r²SCAN+rVV10": 0.0}}, {"quantity": "adsorption energy", "definition": "The energy of the adsorbed complex less that of the reactants apart. It's negative where the gas binds, before it reacts. Only places near the reacting sites were searched.", "eV": {"r²SCAN+rVV10": -0.65, "HSE06-D3(BJ)": -0.71, "rev-vdW-DF2": -0.51, "RPBE": 0.15, "ωB97M-V on a cluster": -0.66}, "agreement": "The slab's 3 methods with dispersion agree on the sign, and span 0.20 eV, or 31% of r²SCAN+rVV10's value. RPBE, without dispersion, has the opposite sign to r²SCAN+rVV10."}, {"quantity": "reaction energy", "definition": "The energy of the path's end less that of the reactants apart. It's negative where the step releases energy. The product is the minimum in which this path ends, and may not be the lowest.", "eV": {"r²SCAN+rVV10": -2.1, "HSE06-D3(BJ)": -2.28, "rev-vdW-DF2": -1.7, "RPBE": -0.9, "ωB97M-V on a cluster": -2.21}, "agreement": "The slab's 3 methods with dispersion agree on the sign, and span 0.58 eV, or 28% of r²SCAN+rVV10's value. RPBE, without dispersion, has the same sign as r²SCAN+rVV10."}], "states": {"about": "All of these are r²SCAN+rVV10's, unless a key names another method. An atom's number is its place in the cell, and a bonded neighbour is any atom within about 1.3 times the sum of the covalent radii, which at a saddle can be a mere contact. Energies count from the surface before the step, with any arriving gas far away. Stiff vibrations are the harmonic ones above 1300 cm⁻¹, of the atoms around the reacting bonds alone. Bader's charges are left out where their basins were doubtful, and on a slab with covalent bonds between like atoms, where their signs can mislead. Löwdin's are on another scale, and are too positive by the electrons that their orbitals miss, as their mean shows. A slab's gap and edges are those of the whole thin slab at its k-points, surface states and underside included, so they aren't the material's own. Those points omit Γ, so they can overstate even the slab's gap, and serve only to compare states. Where a molecule has no bound empty level, its LUMO is a state of its box. The dipole is the whole cell's, and is positive where its positive end is on top.", "in_order": [{"state": "the surface before the step", "is": "a minimum", "bonded_neighbours_Å": {"Ge4": "Ge8 2.43, Ge7 2.43, Ge16 2.43", "Ge8": "Ge4 2.43, Ge5 2.50, Ge20 2.57"}, "loewdin_charges_e": {"Ge4": 0.18, "Ge8": -0.08, "mean of all atoms": 0.03}, "gap_eV": {"r²SCAN+rVV10": 0.98, "HSE06-D3(BJ)": 1.33}, "band_edges_from_the_vacuum_eV": {"r²SCAN+rVV10": {"highest_filled": -5.0, "lowest_empty": -4.02}, "HSE06-D3(BJ)": {"highest_filled": -5.14, "lowest_empty": -3.81}}, "dipole_e_Å": -0.06}, {"state": "the arriving gas", "is": "a molecule of GaC₃H₉", "lengths_Å": {"Ga83–C84": 1.96}, "stiff_vibrations_per_cm": [1447, 1454, 3019, 3089, 3118], "bonded_neighbours_Å": {"Ga83": "C88 1.96, C84 1.96, C92 1.96", "C84": "H86 1.09, H87 1.09, H85 1.09, Ga83 1.96"}, "loewdin_charges_e": {"Ga83": 0.96, "C84": -0.8, "mean of all atoms": 0.03}, "homo_lumo_gap_eV": {"r²SCAN+rVV10": 5.45, "HSE06-D3(BJ)": 6.18}}, {"state": "the adsorbed complex", "is": "a minimum off the path, the lowest that was found with the gas whole, which may lie at another site", "energy_eV": -0.65, "lengths_Å": {"Ga83–C84": 2.0, "Ga83–Ge8": 2.72, "C84–Ge8": 3.36}, "stiff_vibrations_per_cm": [1445, 1451, 3000, 3068, 3082], "bonded_neighbours_Å": {"Ge8": "Ge4 2.42, Ge5 2.48, Ge20 2.54, Ga83 2.72", "Ga83": "C92 1.97, C88 1.98, C84 2.00, Ge8 2.72", "C84": "H85 1.09, H87 1.09, H86 1.10, Ga83 2.00"}, "loewdin_charges_e": {"Ge8": -0.03, "Ga83": 0.71, "C84": -0.77, "mean of all atoms": 0.03}, "gap_eV": {"r²SCAN+rVV10": 0.96, "HSE06-D3(BJ)": 1.32}, "dipole_e_Å": -0.34, "other_bonds_since_the_reactants": "Ge8–Ga83 formed"}, {"state": "the path's start", "is": "no minimum, but the point from which DFT's free relaxation began, as the potential's search placed it", "energy_eV": -0.25, "lengths_Å": {"Ga83–Ge4": 4.34, "C84–Ge8": 4.37, "Ga83–C84": 1.97}}, {"state": "the path's end", "is": "a minimum", "energy_eV": -2.1, "lengths_Å": {"Ga83–Ge4": 2.45, "C84–Ge8": 1.97, "Ga83–C84": 4.08}, "stiff_vibrations_per_cm": [1446, 1448, 3024, 3115, 3130], "bonded_neighbours_Å": {"Ge4": "Ge7 2.44, Ge16 2.44, Ge8 2.45, Ga83 2.45", "Ge8": "C84 1.97, Ge5 2.44, Ge4 2.45, Ge20 2.45", "Ga83": "C92 1.96, C88 1.96, Ge4 2.45", "C84": "H87 1.09, H85 1.09, H86 1.09, Ge8 1.97"}, "loewdin_charges_e": {"Ge4": -0.1, "Ge8": 0.29, "Ga83": 0.69, "C84": -0.67, "mean of all atoms": 0.03}, "gap_eV": {"r²SCAN+rVV10": 2.04, "HSE06-D3(BJ)": 2.42}, "dipole_e_Å": 0.21}]}, "structures": {"about": "Positions in Å of the reacting groups and the atoms that hold them, with the vacuum along +z. The slab is periodic in its plane, so two bonded atoms may be printed a cell apart. The minima and saddles are r²SCAN+rVV10's.", "the path's start": "Ge4 1.92 3.98 15.69; Ge5 5.96 4.26 15.17; Ge7 0.06 5.59 15.22; Ge8 3.78 5.30 14.87; Ge16 2.06 2.91 13.34; Ge20 3.97 7.08 13.23; Ga83 3.24 5.30 19.61; C84 4.49 6.67 18.96; H85 4.02 7.38 18.27; H86 4.82 7.25 19.83; H87 5.38 6.25 18.49; C88 1.40 5.81 20.05; H89 0.69 5.01 19.83; H90 1.35 5.99 21.13; H91 1.07 6.73 19.55; C92 3.90 3.51 20.05; H93 4.56 3.12 19.27; H94 4.50 3.58 20.97; H95 3.10 2.80 20.23", "the path's end": "Ge4 2.00 4.17 15.29; Ge5 6.01 4.24 15.16; Ge7 0.04 5.62 15.18; Ge8 3.98 5.60 15.24; Ge16 2.01 2.83 13.25; Ge20 4.01 7.05 13.27; Ga83 1.90 3.18 17.53; C84 4.04 6.60 16.93; H85 3.16 7.25 17.03; H86 4.05 5.89 17.76; H87 4.94 7.22 16.98; C88 0.19 3.22 18.50; H89 -0.50 2.47 18.11; H90 0.35 3.02 19.56; H91 -0.28 4.19 18.39; C92 3.52 2.72 18.53; H93 4.44 2.83 17.95; H94 3.57 3.38 19.40; H95 3.46 1.70 18.90"}, "run_times": ["relaxations with the learned potential PET-MAD and D3(BJ) (82 atoms): 18 s on 8 vCPUs (Intel Xeon).", "search for the step's paths with the learned potential PET-MAD and D3(BJ) (95 atoms): 1,139 s on 16 vCPUs (AMD EPYC).", "r²SCAN+rVV10 relaxation in our DFT code, with the learned potential PET-MAD choosing the steps, 4 runs (82 to 95 atoms): 113 to 618 s each on 16 vCPUs (AMD EPYC, Intel Xeon).", "r²SCAN+rVV10 single point in our DFT code, with a search for lower electronic states, 6 runs (82 to 95 atoms): 162 to 374 s each on 16 vCPUs (AMD EPYC, Intel Xeon).", "r²SCAN+rVV10 relaxation of a molecule in our DFT code, with the learned potential PET-MAD choosing the steps (13 atoms): 19 s on 8 vCPUs (AMD EPYC).", "r²SCAN+rVV10 single point of a molecule in our DFT code, with a search for lower electronic states (13 atoms): 30 s on 8 vCPUs (AMD EPYC).", "r²SCAN+rVV10 search for saddles and their ends in our DFT code, with the learned potential PET-MAD choosing the steps (95 atoms): 2,474 s on 16 vCPUs (Intel Xeon).", "rev-vdW-DF2 single point of a molecule in our DFT code, with a search for lower electronic states (13 atoms): 15 s on 8 vCPUs (AMD EPYC).", "RPBE single point of a molecule in our DFT code, with a search for lower electronic states (13 atoms): 14 s on 8 vCPUs (AMD EPYC).", "HSE06-D3(BJ) single point of a molecule in our DFT code, with a search for lower electronic states (13 atoms): 25 s on 8 vCPUs (AMD EPYC).", "rev-vdW-DF2 single point in our DFT code, with a search for lower electronic states (82 atoms): 182 s on 16 vCPUs (AMD EPYC).", "RPBE single point in our DFT code, with a search for lower electronic states (82 atoms): 160 s on 16 vCPUs (Intel Xeon).", "HSE06-D3(BJ) single point in our DFT code, with a search for lower electronic states (82 atoms): 23 s on one H200.", "rev-vdW-DF2 single points on 2 structures in our DFT code, with a search for lower electronic states (95 atoms): 279 s on 16 vCPUs (AMD EPYC).", "RPBE single points on 2 structures in our DFT code, with a search for lower electronic states (95 atoms): 192 s on 16 vCPUs (AMD EPYC).", "HSE06-D3(BJ) single points on 2 structures in our DFT code, with a search for lower electronic states (95 atoms): 65 s on one H100.", "r²SCAN+rVV10 force constants by finite differences in our DFT code, 3 runs (82 to 95 atoms): 572 to 2,191 s each on 16 vCPUs (AMD EPYC, Intel Xeon).", "r²SCAN+rVV10 force constants by finite differences in our DFT code (13 atoms): 222 s on 8 vCPUs (AMD EPYC).", "single points of a molecule or a capped cluster in HSE06-D3(BJ), ωB97M-V, r²SCAN+rVV10, in a triple-zeta basis, in our DFT code, 4 runs (13 to 31 atoms): 9 to 111 s each on 8 vCPUs (AMD EPYC, Intel Xeon)."]}